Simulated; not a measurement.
{"property": "how strain changes a hop's barrier", "host": "rhombohedral LaAlO3", "formula": "LaAlO3", "defect": "an interstitial Co", "symbol": "Co_i", "method": "Plane-wave PAW DFT, in a supercell of 160 sites with one k-point away from Γ, Gaussian smearing of 0.01 eV and no symmetry, at 0 K and without vibrations, dispersion or spin–orbit coupling. The starts are the lowest form and the highest saddle of the lowest path for long-range travel that a search with elastic bands had found in r²SCAN, without strain and with an older build. r²SCAN relaxed the atoms to 0.005 eV/Å without strain, and to 0.01 at each strain of the series. The saddle, to twice those forces, came from a minimum-mode search that tested its curvature and order once but not its ends, and was mostly followed by relaxations across that mode and our own Newton steps along it. HSE06 and PBEsol each moved the atoms again, without strain. Each method has its own lattice and elastic constants, and its cutoff's middle is 570 eV in r²SCAN, 510 eV in HSE06 and 510 eV in PBEsol. Each relaxed cell was searched for lower electronic states, with an open shell's net spin held. A strained one starts from the unstrained structure and magnetic order, so another form may come lower under strain. Dipoles come from the stress less the perfect supercell's, averaged over the defect's own symmetry. Charged formation energies have Kumagai and Oba's correction, with r²SCAN's static permittivity and its slope in the strain. Their dipoles take the band edge's own slope, in place of the program's estimated offset. A barrier is a plain difference of energies.", "known_error": "This kind missed its check against measurements. The main methods missed five measured migration volumes, all small, by 93% of their mean size on average. Only one was in a host with a gap, germanium, where r²SCAN has the right sign but over twice the size. No saddle's anisotropy was checked. A migration volume can depend on the supercell's size, mostly in oxides and Ge. In r²SCAN a larger supercell changed 13 of 77 migration volumes by over 10% and 0.5 Å³, with a median of 19% among those. Ten of them were among the 32 in oxides, and two among the five in Ge.", "definitions": "Strain and stress are positive in tension. The conventional cell's a lies along x and its b in the plane of x and y, and tensors are listed as xx, yy, zz, yz, xz and xy. The elastic dipole is minus the formation energy's slope in the strain, with the atoms' chemical potentials fixed. The relaxation volume is that energy's slope in the pressure, where 1 Å³ is 6.24 meV/GPa. It's the crystal's change of volume at a fixed number of sites. An atom's listed neighbours are only its nearest, and may leave out bonds that are over about a tenth longer. A charged defect's values depend on where its electrons go, and have the Fermi level tied to the valence band's top unless they name the conduction band. Where a strain splits either edge, dipoles and slopes take its mean. The barrier is the saddle's energy over the lowest form's, which needn't lie beside it, and leaves out the defect's formation. The migration dipole is the saddle's less the mean over the lowest form's orientations, and a positive migration volume means that pressure raises the barrier. Under biaxial strain the crystal is a film on the named plane with a free face, and under uniaxial stress a bar along the named direction with free sides, both by linear elasticity. Slopes are for the printed orientation under each equivalent plane or direction. The series takes at each sign the one that lowers the energy most, as if the defect could turn, and does so for the form and the saddle separately, so it gives the easiest copy of this hop, which needn't be enough for long-range travel. The barrier's slopes hold only while a strain splits the lowest form's orientations by less than kT.", "notes": ["This host's stress is far from linear in a strain of 1%, so its elastic constants, and the volumes and slopes that rest on them, are rough.", "By the search, a change of spin on the way could lower the barrier.", "Another path's top lay within 0.15 eV of this saddle, and could come lower under strain.", "This charge needn't be the stable one at a given Fermi level.", "The series changes the barrier by more than the margin at which the search met another saddle on this path. No such rival was strained, so at the larger strains this needn't be the barrier to travel.", "Without strain, one such path runs only along one line, or any equivalent one, and the search found none as low that spreads further.", "All the methods share a supercell and k-point that needn't have the host's symmetry. Where an unpaired electron has nearly equal orbitals to choose from, that can pick one or turn the dipole.", "The series has no value for the lowest form at a biaxial strain of -2%, a biaxial strain of -1% and a uniaxial strain of -1%, since the whole supercell distorted, so the strained host may not be stable around it.", "In r²SCAN the search for lower electronic states lowered the saddle by 0.50 eV, and the values are for that lower state.", "At a uniaxial strain of +1% in r²SCAN, the saddle may have changed its form, as its energy is 17 meV higher than the stresses account for.", "The series has no value for the saddle at a biaxial strain of -2%, since its run didn't finish."], "host_crystal": {"space_group": "R-3c", "a_b_c_Å": {"r²SCAN": [5.369, 5.369, 13.111], "HSE06": [5.359, 5.359, 13.07], "PBEsol": [5.354, 5.354, 13.05]}, "volume_per_atom_Å3": {"r²SCAN": 10.91, "HSE06": 10.83, "PBEsol": 10.8}, "bulk_modulus_GPa": {"r²SCAN": 200, "HSE06": 200, "PBEsol": 195}, "elastic_constants_in_r²SCAN_GPa": {"C11": 335, "C12": 164, "C13": 95, "C14": 47, "C24": -47, "C33": 427, "C44": 114, "C56": 47, "C66": 86}, "band_gap_eV": {"r²SCAN": 4.39, "HSE06": 5.46, "PBEsol": 3.94}, "gap_under_pressure_meV_per_GPa": {"r²SCAN": -5.9, "HSE06": -9.1, "PBEsol": -7.3}}, "lowest_form": {"charge": 1, "net_spin_μB": 0, "structure_in_r²SCAN": {"point_group_within_0.1_Å": "-1", "in_words": "One Co lies between the sites, with 4 O at 1.90 Å, 2 La at 2.33 Å and 4 Al at 2.70 to 2.71 Å. The host's other largest moves are La by 0.44 Å and La by 0.44 Å.", "nearest_atoms_Å": ["Co 0.00 0.00 0.00", "O 0.08 1.50 1.16", "O -0.08 -1.50 -1.16", "O 1.43 0.73 -1.03", "O -1.43 -0.73 1.03", "La -1.65 0.97 -1.34", "La 1.65 -0.97 1.34", "Al -1.35 0.78 2.20", "Al 1.35 -0.78 -2.20", "Al 1.35 2.35 0.00", "Al -1.35 -2.35 0.00"]}, "Bader_charges_and_volumes_in_r²SCAN": "Co +0.71 e and 8.0 Å³; the perfect host's Al +2.60 e and 3.0 Å³; the perfect host's La +2.14 e and 16.6 Å³; the perfect host's O -1.58 e and 11.6 Å³", "elastic_dipole_eV": {"r²SCAN": [13.9, 12.0, 18.6, -3.4, 6.6, -1.2], "HSE06": [13.2, 12.3, 20.0, -3.6, 7.0, -0.2], "PBEsol": [11.4, 11.9, 19.5, -2.9, 6.0, 0.9]}, "relaxation_volume_Å3": {"r²SCAN": 11.8, "HSE06": 12.0, "PBEsol": 11.6}, "relaxation_volume_with_the_Fermi_level_at_the_conduction_band_Å3": {"r²SCAN": 10.9, "HSE06": 10.6, "PBEsol": 10.4}}, "saddle": {"charge": 1, "net_spin_μB": 2, "structure_in_r²SCAN": {"point_group_within_0.04_Å": "1", "in_words": "One Co lies between the sites, with 1 O at 1.84 Å, 2 O at 2.00 Å, 1 La at 2.14 Å, 2 Al at 2.45 Å and 1 La at 2.76 Å. The host's other largest moves are La by 0.62 Å and O by 0.40 Å. The largest moments, in μB, are 1.62 on Co.", "nearest_atoms_Å": ["Co 0.00 0.00 0.00", "O -1.76 0.32 -0.46", "O 0.00 -1.99 -0.19", "O -0.03 0.82 1.82", "La 2.06 0.33 -0.48", "Al -1.34 1.89 0.81", "Al -1.34 -1.40 -1.51", "La -1.30 -1.42 1.98"]}, "Bader_charges_and_volumes_in_r²SCAN": "Co +0.81 e and 8.3 Å³", "elastic_dipole_eV": {"r²SCAN": [34.5, 9.6, 17.2, 0.0, -3.5, 2.5], "HSE06": [35.2, 8.9, 17.2, 0.1, -3.3, 2.4], "PBEsol": [33.2, 7.4, 17.0, 0.0, -3.3, 2.4]}, "relaxation_volume_Å3": {"r²SCAN": 16.4, "HSE06": 16.4, "PBEsol": 15.8}, "relaxation_volume_with_the_Fermi_level_at_the_conduction_band_Å3": {"r²SCAN": 15.5, "HSE06": 15.0, "PBEsol": 14.6}}, "hop": {"largest_moves_between_its_ends": "Co by (0.0, 0.3, 1.1) Å and O by (0.0, 0.2, -0.9) Å", "barrier_eV": {"r²SCAN": 2.0, "HSE06": 1.82, "PBEsol": 2.27}, "migration_dipole_eV": {"r²SCAN": [21.6, -3.3, -1.4, 0.0, -3.5, 2.5], "HSE06": [22.4, -3.8, -2.7, 0.1, -3.3, 2.4], "PBEsol": [21.6, -4.2, -2.5, 0.0, -3.3, 2.4]}, "migration_volume_Å3": {"r²SCAN": 4.6, "HSE06": 4.4, "PBEsol": 4.2}, "slopes_of_the_barrier": {"meV_per_%_of_biaxial_strain": {"(0 0 1)": {"r²SCAN": -189, "HSE06": -199, "PBEsol": -185}}, "meV_per_%_of_strain_under_uniaxial_stress": {"[1 0 0]": {"r²SCAN": -236, "HSE06": -248, "PBEsol": -248}, "[1 1 0]": {"r²SCAN": 1, "HSE06": 8, "PBEsol": 25}, "[0 1 0]": {"r²SCAN": 107, "HSE06": 108, "PBEsol": 152}}}, "classical_rates_with_an_assumed_prefactor_of_1e13_per_s": {"at_400_°C": {"log10_of_hops_per_s": {"r²SCAN": -1.9, "HSE06": -0.6, "PBEsol": -4.0}, "factor_at_1_GPa_of_pressure": {"r²SCAN": 0.61, "HSE06": 0.62, "PBEsol": 0.64}, "range_of_the_methods_in_decades": 3.4}}}, "agreement_of_the_methods": "Each of the defect's volumes and slopes has 3 methods. Of the 9 that aren't close to zero, they agree on every sign, and their range is a median 5% of the largest size.", "series_in_r²SCAN": {"hydrostatic_pressure": {"volume_change_%": [-1.5, 0.0, 1.5], "pressure_GPa": [3.11, 0.0, -2.89], "lowest_form": {"mean_distance_from_Co_to_its_4_nearest_O_Å": [1.898, 1.903, 1.908]}, "saddle": {"mean_distance_from_Co_to_its_3_nearest_O_Å": [1.943, 1.948, 1.953]}, "barrier_eV": [2.085, 1.997, 1.912]}, "biaxial_strain_on_(0 0 1)": {"strain_%": [-2.0, -1.0, 0.0, 1.0, 2.0], "stress_GPa": [-9.87, -4.75, 0.0, 4.41, 8.51], "volume_change_per_unit_strain": 1.56, "lowest_form": {"mean_distance_from_Co_to_its_4_nearest_O_Å": [null, null, 1.903, 1.908, 1.914]}, "saddle": {"mean_distance_from_Co_to_its_3_nearest_O_Å": [null, 1.949, 1.948, 1.952, 1.957]}, "barrier_eV": [null, null, 1.997, 1.807, 1.628]}, "uniaxial_stress_along_[1 0 0]_unless_another_is_named": {"strain_%": [-1.0, 0.0, 1.0], "stress_GPa": [-2.92, 0.0, 3.09], "volume_change_per_unit_strain": 0.35, "lowest_form": {"mean_distance_from_Co_to_its_4_nearest_O_Å": [null, 1.903, 1.903]}, "saddle": {"direction": ["[0 1 0]", null, "[1 0 0]"], "mean_distance_from_Co_to_its_3_nearest_O_Å": [1.943, 1.948, 1.945]}, "barrier_eV": [null, 1.997, 1.834]}}, "run_times": ["r²SCAN relaxation and search for lower states of the perfect supercell, in the DFT code (160 atoms): 339 s on 8 vCPUs (AMD EPYC).", "r²SCAN relaxation and search for lower states, in the DFT code (161 atoms): 559 s on 8 vCPUs (AMD EPYC 9755).", "r²SCAN relaxations and searches for lower states under strain of the perfect supercell, in the DFT code, 5 runs (160 atoms): 477 to 950 s each on 8 vCPUs (AMD EPYC).", "r²SCAN relaxations and searches for lower states under strain, in the DFT code (161 atoms): 6,388 s on 8 vCPUs (AMD EPYC 9755).", "r²SCAN saddle search and search for lower states, in the DFT code (161 atoms): 4,966 s on 8 vCPUs (AMD EPYC 9755).", "r²SCAN saddle searches and searches for lower states under strain, in the DFT code (161 atoms): 7,341 s on 8 vCPUs (AMD EPYC 9755).", "HSE06 relaxation and search for lower states of the perfect supercell, in the DFT code (160 atoms): 37 s on one H200.", "HSE06 relaxation and search for lower states, in the DFT code (161 atoms): 51 s on one H100.", "HSE06 saddle search and search for lower states, in the DFT code (161 atoms): 47 s on one H100.", "PBEsol relaxation and search for lower states of the perfect supercell, in the DFT code (160 atoms): 165 s on 8 vCPUs (AMD EPYC).", "PBEsol relaxation and search for lower states, in the DFT code (161 atoms): 312 s on 8 vCPUs (AMD EPYC 9755).", "PBEsol saddle search and search for lower states, in the DFT code (161 atoms): 667 s on 8 vCPUs (AMD EPYC 9755)."]}